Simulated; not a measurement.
{"formula": "SrCuPuSe3", "space_group": "Cmcm", "property": "magnetic ground state among collinear orders", "method": {"name": "r²SCAN+rVV10", "program": "dft", "known_error": "On compounds of Ce, Yb and the actinides in our tests, it told rightly whether a magnet has a net moment or is an antiferromagnet in 29 of 41, and gave moments to 30 of 43 that have no magnetic order."}, "notes": ["The moments are spins alone, and a site's is that within a sphere whose radius is about 0.4 of its atom's shortest bond.", "A label such as Se1 counts that element's sites, in the structure's order.", "The values with spin–orbit coupling rest on a further run, with no atom moved and the spins started along c. All the others leave it out. A small change in an actinide's spin doesn't show that the coupling matters little.", "A partly filled 5f shell has several states in r²SCAN, and a calculation can end in one that is up to 0.1 eV per atom above the lowest, with another gap and another ranking of the magnetic orders.", "The moments on plutonium are the spins alone, without the orbital moment, which opposes the spin and is usually as large or larger. The real moments on plutonium, and their order, may be quite different, or they may vanish. With five 5f electrons plutonium's real moment is about 1 μB at most, and with six it is zero, so a larger spin here doesn't mean a larger real moment.", "r²SCAN puts the filled 5f levels of plutonium too high and the empty ones too low, so the real gap may be much wider than r²SCAN's."], "caution": "Some of these results are doubtful; see the notes after them.", "structure": {"cell": {"a": 4.112, "b": 13.477, "c": 10.784}, "sites": [["Sr", "4c", 0, 0.2497, 0.25], ["Cu", "4c", 0, 0.5298, 0.25], ["Pu", "4a", 0, 0, 0], ["Se", "4c", 0, 0.922, 0.25], ["Se", "8f", 0, 0.3587, 0.572]], "relaxed_in": "r²SCAN+rVV10", "starting_structure": "a calculated one from the Open Quantum Materials Database"}, "values": {"magnetic_order": "ferromagnetic", "kind_of_order_is_decided_in_this_method": false, "net_moment_μB_per_formula_unit": 5.0, "magnetisation_T": 0.39, "site_moments_μB": {"Cu": -0.03, "Pu": 4.81, "Se1": -0.04, "Se2": -0.04}, "with_spin_orbit": {"sizes_of_spin_moments_μB": {"Pu": 4.64}, "net_spin_moment_μB_per_formula_unit": 4.86}, "without_it_on_the_same_k_points": {"sizes_of_spin_moments_μB": {"Pu": 4.81}, "net_spin_moment_μB_per_formula_unit": 5.0}, "list_of_orders": null}, "ground_state": {"method": "r²SCAN+rVV10", "program": "dft", "energy_above_hull_meV_per_atom": 0}, "notes_on_the_results": {"notes": ["A run with spin–orbit coupling can settle in several states, so it was started both afresh and from the saved density of a run without the coupling. The start from the density gives the values with the coupling, since it ended 30 meV per Pu atom below the fresh start, which had a gap of 0.33 eV. These starts can't rule out a still lower state. Each run that read the density was on the DFT code, and its time includes a repeat of the run that saved it.", "The magnetic order is undecided, since the lowest states are too close to rank with confidence. One of them has opposed spins and no net moment, and the values are for another.", "This is the lowest state found from nine collinear starts. With the full k-points, and relaxed only where that promised a gain, the best other state lies 0.6 meV per Pu higher. The gap depends on the order: in r²SCAN+rVV10 and on the same k-points, another state, with opposed spins and no net moment, has a gap that is 0.05 eV wider.", "The runs that ranked the magnetic orders may have filled the f orbitals differently, so the energies of the first, rougher runs aren't listed."]}}